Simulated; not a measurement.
{"series": "Single impacts of Ar at 35 eV on Cu(111), along the normal, aimed at a point 0.1 Å from the highest atom of the first element in the host's formula", "what_changes": "the surface's ending or coverage, and with it the atoms at the aim", "about": "These values are gathered from the members' own records, and the series may have further members that aren't given here. A pair of members is compared in the methods that have both. The methods disagree on it if two put it in opposite orders, each by more than any stated margin, and it's otherwise too close to tell if one is within that margin. Signs are counted likewise. A percentage is null where the mean size is within the margin. Agreement between methods doesn't show that they're right.", "quantities": [{"quantity": "the share of its energy that the projectile takes away, in %", "methods_and_checks": [{"for": ["bare Cu(111)"], "about": "Each value is from one trajectory of a neutral atom into a slab at rest, by Born–Oppenheimer dynamics in VASP in the functional that is named. In r²SCAN this method passed our check against measured scattering and trapping of noble gases on Pt and W, which doesn't test damage or sputtering. The periodic cells are small, which can change what leaves and the damage. Such cells were tested against much larger ones with Ar, on a learned potential. Where either cell lost an atom off its top, both lost as many in about 70%. The counts of broken bonds differed by 28% of their mean. Bonds are judged by distance."}, {"for": ["bare Cu(111), after adding 9.1 Cl per nm²"], "about": "Each value is from one trajectory of a neutral atom into a slab at rest, by Born–Oppenheimer dynamics in VASP in the functional that is named. It hasn't been checked against measurements. The periodic cells are small, which can change what leaves and the damage. Such cells were tested against much larger ones with Ar, on a learned potential. Where either cell lost an atom off its top, both lost as many in about 70%. The counts of broken bonds differed by 28% of their mean. Bonds are judged by distance."}], "members": [{"member": "bare Cu(111)", "note": "In r²SCAN: The Ar is reflected, and keeps 4.05 eV (11.6% of its energy). Nothing else leaves within 535 fs. No bond is left broken or new. Its own record lists a doubt.", "r²SCAN": 11.6}, {"member": "bare Cu(111), after adding 9.1 Cl per nm²", "note": "In r²SCAN: The Ar is reflected, and keeps 1.25 eV (3.6% of its energy). Nothing else leaves within 363 fs. Its own record lists a doubt.", "r²SCAN": 3.6}]}, {"quantity": "the projectile's greatest depth beneath the top layer of Cu atoms, in Å", "methods_and_checks": [{"for": ["bare Cu(111)"], "about": "Each value is from one trajectory of a neutral atom into a slab at rest, by Born–Oppenheimer dynamics in VASP in the functional that is named. In r²SCAN this method passed our check against measured scattering and trapping of noble gases on Pt and W, which doesn't test damage or sputtering. That layer's height is the one above which the slab at rest has about one such atom per 30 Å²."}, {"for": ["bare Cu(111), after adding 9.1 Cl per nm²"], "about": "Each value is from one trajectory of a neutral atom into a slab at rest, by Born–Oppenheimer dynamics in VASP in the functional that is named. It hasn't been checked against measurements. That layer's height is the one above which the slab at rest has about one such atom per 30 Å²."}], "members": [{"member": "bare Cu(111)", "note": "Its highest Cu, which is bonded to 9 Cu, lies 0.0 Å above that layer, and its highest atom of any kind 0.0 Å. Its own record lists a doubt.", "r²SCAN": -1.14}, {"member": "bare Cu(111), after adding 9.1 Cl per nm²", "note": "Its highest Cu, which is bonded to 9 Cu and 3 Cl, lies 0.2 Å above that layer, and its highest atom of any kind 1.8 Å. Its own record lists a doubt.", "r²SCAN": -1.46}]}, {"quantity": "the greatest kinetic energy of any of the slab's atoms, in eV", "methods_and_checks": [{"for": ["bare Cu(111)"], "about": "Each value is from one trajectory of a neutral atom into a slab at rest, by Born–Oppenheimer dynamics in VASP in the functional that is named. In r²SCAN this method passed our check against measured scattering and trapping of noble gases on Pt and W, which doesn't test damage or sputtering."}, {"for": ["bare Cu(111), after adding 9.1 Cl per nm²"], "about": "Each value is from one trajectory of a neutral atom into a slab at rest, by Born–Oppenheimer dynamics in VASP in the functional that is named. It hasn't been checked against measurements."}], "members": [{"member": "bare Cu(111)", "note": "Its own record lists a doubt.", "r²SCAN": 27.13}, {"member": "bare Cu(111), after adding 9.1 Cl per nm²", "note": "Its own record lists a doubt.", "r²SCAN": 16.5}]}, {"quantity": "the potential energy at the step with the greatest force on the projectile, in eV", "methods_and_checks": ["Single points in VASP on structures from one r²SCAN trajectory for each member, counted from the slab at rest and the projectile far away. All the methods share those structures, and what an impact leaves is partly chance, so their agreement doesn't make a jump between members a trend. No such energy has been checked against a measurement."], "members": [{"member": "bare Cu(111)", "note": "Its own record lists a doubt.", "r²SCAN": 22.74, "r²SCAN+rVV10": 22.54, "PBEsol": 22.01, "RPBE": 23.71}, {"member": "bare Cu(111), after adding 9.1 Cl per nm²", "note": "Its own record lists a doubt.", "r²SCAN": 18.87, "r²SCAN+rVV10": 18.62, "PBEsol": 17.64, "RPBE": 19.85}], "agreement": {"margin": 0.2, "all methods": {"on_each_member's_sign": {"agree": 2, "disagree": 0}, "on_each_pair's_order": {"agree": 1, "disagree": 0}}, "r²SCAN+rVV10 against r²SCAN": {"on_each_member's_sign": {"agree": 2, "disagree": 0}, "on_each_pair's_order": {"agree": 1, "disagree": 0}, "mean_difference": -0.225, "mean_absolute_difference_as_percent_of_the_mean_size": 1.1, "mean_absolute_difference_in_changes_between_members_as_percent_of_their_mean_size": 1.3}, "PBEsol against r²SCAN": {"on_each_member's_sign": {"agree": 2, "disagree": 0}, "on_each_pair's_order": {"agree": 1, "disagree": 0}, "mean_difference": -0.98, "mean_absolute_difference_as_percent_of_the_mean_size": 4.7, "mean_absolute_difference_in_changes_between_members_as_percent_of_their_mean_size": 12.9}, "RPBE against r²SCAN": {"on_each_member's_sign": {"agree": 2, "disagree": 0}, "on_each_pair's_order": {"agree": 1, "disagree": 0}, "mean_difference": 0.975, "mean_absolute_difference_as_percent_of_the_mean_size": 4.7, "mean_absolute_difference_in_changes_between_members_as_percent_of_their_mean_size": 0.3}}}]}